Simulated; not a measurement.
{"formula": "Hg2ZnF8", "space_group": "P-1", "property": "orbital make-up of the electronic states", "method": {"name": "r²SCAN+rVV10, with Löwdin's projections of the states", "program": "our DFT code", "known_error": "In our tests on 61 crystals, our DFT code and VASP agreed within 0.05 eV on a centre and 1 point on a share nine times in ten, but another choice of orbitals often changes a share by 10 to 60% of itself, and typically moves a centre by 0.1 eV, or by 0.3 for an early metal's d and 0.7 for a metal's p."}, "notes": ["Our DFT code projects the states on free atoms' orbitals, made orthogonal by Löwdin's method, and our own script averages over energy, so counts and shares are approximate.", "A shell's centre is the mean energy of the middle 80% of its filled states, over all its element's atoms, and its marks are the means around their 10% and 90% points. Its count includes its share of the bonds, so a formally empty shell has one too.", "What a shell has below the lowest energy that is counted, as in the 2s bands of N, O and F, is left out, so its count can be short.", "In our tests against measurement (in arXiv:1505.05245 and arXiv:2007.11150), r²SCAN put the d states of Zn and Cd 1.6 to 3.2 eV too high.", "Energies are from the valence-band top, and states are counted down to −12 eV, or −17 for Hg 5d and Zn 3d. A shell may have gaps between its marks, so its centre is a mean and needn't be a level. Weight in a distant band can pull a mark far out, and the centre too.", "The shares of the highest filled and the lowest empty state are means over any states that are degenerate with them. Those within 0.3 eV can differ, since a flatter band nearby can outweigh that state.", "The rest of the states lies in shells that aren't named, such as most elements' outer s, or in no orbital, as between the atoms. Most metals' empty p shells aren't projected on, so their neighbours' counts and shares take in part of that weight.", "These states are calculated without spin–orbit coupling, which would split Hg 5d.", "The remaining notes are on the crystal's structure and ground state.", "r²SCAN+rVV10 can choose the wrong magnetic order, or give one to a crystal that really has none."], "caution": "The crystal's structure or ground state is in some doubt; see the notes after the results.", "structure": {"cell": {"a": 4.878, "b": 5.617, "c": 5.72, "alpha": 73.11, "beta": 77.11, "gamma": 78.67}, "sites": [["Hg", "2i", 0.2984, 0.3449, 0.3383], ["Zn", "1a", 0, 0, 0], ["F", "2i", 0.2355, 0.5899, 0.56], ["F", "2i", 0.2393, 0.6575, 0.0361], ["F", "2i", 0.2501, 0.0541, 0.6645], ["F", "2i", 0.2741, 0.1149, 0.1251]], "relaxed_in": "r²SCAN+rVV10", "starting_structure": "a calculated one from the Alexandria database"}, "values": {"filled_shells": {"Hg 5d": {"electrons_per_atom": 9.5, "centre_eV": -4.98, "lower_mark_eV": -6.5, "upper_mark_eV": -1.8}, "Zn 3d": {"electrons_per_atom": 9.9, "centre_eV": -3.68, "lower_mark_eV": -5.1, "upper_mark_eV": -1.4}, "F 2p": {"electrons_per_atom": 5.6, "centre_eV": -2.7, "lower_mark_eV": -5.7, "upper_mark_eV": -1.2}}, "shares_within_0.3_eV_of_the_valence_band_top_percent": {"F 2p": 63, "Hg 5d": 27, "Zn 3d": 8, "the rest": 2}, "shares_within_0.3_eV_of_the_conduction_band_bottom_percent": {"F 2p": 62, "Hg 5d": 33, "Zn 3d": 3, "the rest": 3}, "shares_of_the_highest_filled_state_percent": {"F 2p": 64, "Hg 5d": 26, "Zn 3d": 9, "the rest": 1}, "shares_of_the_lowest_empty_state_percent": {"F 2p": 62, "Hg 5d": 34, "Zn 3d": 1, "the rest": 3}}, "ground_state": {"method": "r²SCAN+rVV10", "program": "our DFT code", "energy_above_hull_meV_per_atom": 35, "magnetic_order": "antiferromagnetic"}, "notes_on_the_results": {"notes": ["The remaining notes are on the crystal's structure and ground state.", "The crystal's relaxation began in space group C2/m with 11 atoms in the primitive cell, and didn't keep that symmetry.", "In r²SCAN+rVV10, a gap as narrow as this crystal's is often half the real one, or less."]}, "run_times": {"this_property": ["Our DFT code, r²SCAN+rVV10 single point with density of states (22 atoms, 108 k-points, 792-point k-mesh for the density of states, spin-polarised): 6.0 min on 16 vCPUs (Intel Xeon)."]}}